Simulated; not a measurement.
{"formula": "Ca2BN2", "space_group": "I4/mmm", "property": "magnetic moments under pressure", "method": {"name": "r²SCAN, from cells of slightly less and more volume with the shape and atoms relaxed, at 0 K", "program": "dft", "known_error": "In our tests of r²SCAN on three strongly magnetic metals, the net moment's fall with pressure was within 12% of the measured one in two of them, but three times too small in YFe₂, and in 29 crystals whose d ln m/d ln V was 1 or more, another meta-GGA found no magnetic order in half, and typically differed by a factor of two in the rest."}, "caution": "The crystal's structure or ground state is in some doubt; see the notes after the results.", "structure": {"cell": {"a": 4.663, "c": 8.352}, "sites": [["Ca", "4d", 0, 0.5, 0.25], ["B", "2a", 0, 0, 0], ["N", "4e", 0, 0, 0.1617]], "relaxed_in": "r²SCAN", "starting_structure": "a calculated one from the Alexandria database"}, "values": {"log_moment_slope_with_log_volume": 0.81, "hydrostatic_bulk_modulus_GPa": 61.0}, "ground_state": {"method": "r²SCAN", "program": "dft", "energy_above_hull_meV_per_atom": 102, "magnetic_order": "ferromagnetic", "kind_of_order_is_decided_in_this_method": false}, "notes_on_the_results": {"notes": ["With 2% less and more volume (steps of 0.02 in ln V), and the shape and atoms relaxed, in the same magnetic order, the pressure changes by +1.26 and −1.17 GPa, which is a bulk modulus of 61.0 GPa. Each 1% of volume changes a by 0.24% and c by 0.52%.", "The integral of the spin density's size, which is 0.17 μB per atom, changes by −1.81% when squeezed and by +1.42% when stretched, so d ln m/d ln V is 0.81. The net moment changes by −0.014 and +0.011 μB per formula unit.", "The remaining notes are on the crystal's structure and ground state.", "The magnetic order is undecided, since no order with opposed spins was tried. DFT often gives a metal weak moments that the real one lacks, so this one's may not be real."]}, "run_times": {"this_property": ["r²SCAN relaxation in a fixed cell, 5 runs (5 atoms, 972 k-points, spin-polarised): from 8 s (2 steps) to 20 s (3 steps) on 16 vCPUs (Intel Xeon), summing to 64 s."]}}